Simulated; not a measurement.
{"material": "Mo2NiB2", "space_group": "Immm (71)", "method": "Plane-wave PAW DFT in our DFT code, on a perfect, fully ordered crystal, which may really be disordered, or stable only at another pressure or temperature. The main method, r²SCAN, relaxed it at 0 K within its space group, and searched its primitive cell for a lower electronic or magnetic state. Its Fermi surface is in r²SCAN, PBEsol, LAK (the meta-GGA of Lebeda, Aschebrock and Kümmel), HSE06 and r²SCAN with spin–orbit coupling, all from that structure and any moments, with no further search. Spin–orbit coupling is left out unless it's named. The interpolated bands were cut into sheets at a row of energies, for a thermal mean at 295 K, and Chambers's formula was summed over the electrons' semiclassical orbits on them, without magnetic breakdown. Except in any section on phonons, the scattering isn't calculated. Every state is assumed to have either the same mean free path λ or the same relaxation time, whose size then cancels from the weak-field Hall coefficient. In r²SCAN, PBEsol, LAK and r²SCAN with spin–orbit coupling the sheets are the program's coarser ones, since the run with the usual ones failed. The Hall tensors for assumed scattering in r²SCAN, PBEsol, LAK and r²SCAN with spin–orbit coupling, at 295 K, and any bands' parts of them, come instead from further runs, in which our own code summed the weak-field limit of Chambers's formula over the sheets' triangles, with no orbits. Those sheets were cut at the usual accuracy.", "definitions": "The Hall tensor R is that of E = (R B) × J, and is negative for electrons. Its mean is a third of its trace. The Hall density is 1/|eR|, from that mean, and counts the carriers only for a single round pocket. ρλ is the resistivity times an equal path, and its mean is that of the mean conductivity. The Hall mobility is the size of the mean R over the mean resistivity, so in an anisotropic metal it mixes directions. It's left out where the anisotropy is extreme, or puts it above the mobility for every choice of axes. The ballistic conductance is per area of the named plane. x lies along a, y in the plane of a and b, and z at right angles to both.", "tests": "Our tests, as shares of a Hall tensor's largest component (or of 0.5e-10 m³/C, if that is more), for assumed scattering: in the main method, finer meshes and sheets moved about 4,000 metals' tensors at 0 K by a median 0.3%, about one in 100 by over 10%, and the worst by 56%. Our own sum over the triangles stands in for the orbits where the usual sheets failed, where ρλ differs over tenfold between directions, or where the tensors at 0 and 295 K lie very far apart. In PBEsol, VASP with BoltzTraP2 repeated 131 cells of up to 8 atoms within a median 2.5% for equal paths and 5% for equal times, though a tenth were over about 20% off, and the worst 73%. The finer settings moved the mean transverse magnetoresistance at 100 T nm by a median 0.3% of itself and up to 20%, where it's over 0.001%. HSE06's k-mesh is twice as coarse as the others', and neither it nor the phonons' meshes were tested.", "lab_check": "Our Hall coefficients missed their lab check, which was fixed beforehand for equal paths. In 15 nonmagnetic compounds at room temperature, two of them silicides and none an aluminide, the main method's differed from the measured ones by a median 59%, with one sign wrong, and 5 of 14 elements' signs were wrong too. For equal times the compounds' differed by 57%, with no sign wrong. With the phonons' own scattering they differed by 39%, with no sign wrong, in the 14 that gave a value. Most of the measurements are of films or were read off figures, and three doubtful ones were left out. Other studies of three of our worst misses, which we looked for only afterwards, differ from those used by up to tenfold and lie nearer to ours, so these figures may overstate our errors up to twofold.", "doubts": ["Some of these results are doubtful; see the notes after them."], "with_the_phonons'_scattering": {"method": "The linearised Boltzmann equation was solved at 295 K, at each functional's own 0 K lattice and without spin–orbit coupling, with harmonic phonons and their couplings from density-functional perturbation theory. It leaves out thermal expansion, anharmonicity, defects and all other scattering. The mean free path is ρλ over the resistivity, averaged over three axes.", "by_method": {"r²SCAN": {"Hall_coefficient_1e-10_m3_C": {"field along a": 8.1, "field along b": -4.69, "field along c": 4.96, "mean": 2.79}, "resistivity_uohm_cm": {"along a": 25.0, "along b": 21.4, "along c": 25.0, "mean": 23.7}, "mean_free_path_nm": 7.16, "Hall_mobility_cm2_V_s": 12.0, "cell_lengths_A": [3.177, 4.54, 7.078]}}, "the_resistivity's_lab_check": "This method missed its lab check. At room temperature the main method differed from the measured phonon-limited resistivities of 10 compounds by a factor of 1.6 on average (7 too low). Studies of one compound can differ by 70%. It differed from 16 less certain values, most of which include defects' resistance, by a factor of 1.9 on average (15 too low)."}, "Hall_coefficient_at_295_K_for_assumed_scattering_1e-10_m3_C": {"r²SCAN": {"equal_mean_free_paths": {"field along a": 3.4, "field along b": -5.19, "field along c": 3.2, "mean": 0.47}, "equal_relaxation_times": {"field along a": 5.4, "field along b": -5.54, "field along c": 3.05, "mean": 0.971}}, "PBEsol": {"equal_mean_free_paths": {"field along a": 3.15, "field along b": -5.09, "field along c": 2.66, "mean": 0.238}, "equal_relaxation_times": {"field along a": 4.92, "field along b": -5.72, "field along c": 1.96, "mean": 0.384}}, "LAK": {"equal_mean_free_paths": {"field along a": 3.0, "field along b": -5.01, "field along c": 3.85, "mean": 0.616}, "equal_relaxation_times": {"field along a": 5.06, "field along b": -5.0, "field along c": 3.94, "mean": 1.33}}, "HSE06": {"equal_mean_free_paths": {"field along a": 0.266, "field along b": -6.87, "field along c": 2.64, "mean": -1.32}, "equal_relaxation_times": {"field along a": 1.78, "field along b": -5.94, "field along c": 3.38, "mean": -0.26}}, "r²SCAN with spin–orbit coupling": {"equal_mean_free_paths": {"field along a": 2.9, "field along b": -5.03, "field along c": 3.77, "mean": 0.549}, "equal_relaxation_times": {"field along a": 3.71, "field along b": -6.06, "field along c": 2.78, "mean": 0.144}}}, "its_mean_for_equal_paths": {"sign": "The methods disagree on its sign.", "range_across_methods_1e-10_m3_C": 1.94, "as_percent_of_their_mean_size": 300.0}, "from_that_mean": {"LAK": {"sign": "as of holes", "Hall_density_1e22_per_cm3": 10.1, "Hall_density_per_atom": 1.03, "Hall_mobility_for_each_nm_of_path_cm2_V_s": 0.361}, "r²SCAN with spin–orbit coupling": {"sign": "as of holes", "Hall_density_1e22_per_cm3": 11.4, "Hall_density_per_atom": 1.16, "Hall_mobility_for_each_nm_of_path_cm2_V_s": 0.306}}, "by_band_in_r²SCAN_for_equal_paths": {"about": "The bands near the Fermi level, upwards in energy, but for those with next to no part. Two that a screw axis sticks together on a face of the zone count as one.", "bands": [{"percent_of_the_conductivity": 50.4, "part_of_the_mean_Hall_coefficient_1e-10_m3_C": 7.22}, {"percent_of_the_conductivity": 49.5, "part_of_the_mean_Hall_coefficient_1e-10_m3_C": -6.72}, {"percent_of_the_conductivity": 0.0, "part_of_the_mean_Hall_coefficient_1e-10_m3_C": -0.029}]}, "magnetoresistance": {"about": "The rise of the resistivity in a field, in % and to no finer than 0.001, for equal paths. It depends only on the field times the path. A mean is over fields and currents along x, y and z. These values have no lab check.", "transverse_mean": {"r²SCAN": {"100 T nm": 2.7, "1000 T nm": 65.0}, "PBEsol": {"100 T nm": 2.6, "1000 T nm": 64.0}, "LAK": {"100 T nm": 2.8, "1000 T nm": 67.0}, "HSE06": {"100 T nm": 3.1, "1000 T nm": 71.0}, "r²SCAN with spin–orbit coupling": {"100 T nm": 2.2, "1000 T nm": 64.0}}, "longitudinal_mean": {"r²SCAN": {"100 T nm": 1.3, "1000 T nm": 24.0}, "PBEsol": {"100 T nm": 1.3, "1000 T nm": 24.0}, "LAK": {"100 T nm": 1.3, "1000 T nm": 25.0}, "HSE06": {"100 T nm": 1.4, "1000 T nm": 25.0}, "r²SCAN with spin–orbit coupling": {"100 T nm": 1.0, "1000 T nm": 22.0}}, "in_r²SCAN_at_100_T_nm": {"field along x": {"current along x": 1.4, "current along y": 3.3, "current along z": 3.4}, "field along y": {"current along x": 1.9, "current along y": 0.95, "current along z": 1.7}, "field along z": {"current along x": 3.5, "current along y": 2.6, "current along z": 1.6}}}, "Fermi_surface": {"r²SCAN": {"rho_lambda_1e-16_ohm_m2": {"along a": 18.0, "along b": 15.6, "along c": 17.8, "mean": 17.0}, "mean_speed_1e5_m_s": 3.93, "ballistic_conductance_1e15_S_m2": {"(001)": 0.434, "(100)": 0.422, "(010)": 0.456, "(110)": 0.448, "(101)": 0.419, "(011)": 0.455, "(111)": 0.443}}, "PBEsol": {"rho_lambda_1e-16_ohm_m2": {"along a": 18.3, "along b": 15.0, "along c": 17.3, "mean": 16.8}, "mean_speed_1e5_m_s": 3.74, "ballistic_conductance_1e15_S_m2": {"(001)": 0.441, "(100)": 0.42, "(010)": 0.469, "(110)": 0.452, "(101)": 0.417, "(011)": 0.468, "(111)": 0.448}}, "LAK": {"rho_lambda_1e-16_ohm_m2": {"along a": 17.2, "along b": 16.1, "along c": 18.0, "mean": 17.1}, "mean_speed_1e5_m_s": 4.01, "ballistic_conductance_1e15_S_m2": {"(001)": 0.43, "(100)": 0.433, "(010)": 0.449, "(110)": 0.451, "(101)": 0.431, "(011)": 0.446, "(111)": 0.445}}, "HSE06": {"rho_lambda_1e-16_ohm_m2": {"along a": 17.4, "along b": 18.2, "along c": 19.2, "mean": 18.2}, "mean_speed_1e5_m_s": 4.95, "ballistic_conductance_1e15_S_m2": {"(001)": 0.405, "(100)": 0.423, "(010)": 0.408, "(110)": 0.426, "(101)": 0.417, "(011)": 0.407, "(111)": 0.419}}, "r²SCAN with spin–orbit coupling": {"rho_lambda_1e-16_ohm_m2": {"along a": 19.0, "along b": 16.2, "along c": 19.0, "mean": 18.0}, "mean_speed_1e5_m_s": 3.77, "ballistic_conductance_1e15_S_m2": {"(001)": 0.406, "(100)": 0.401, "(010)": 0.435, "(110)": 0.426, "(101)": 0.397, "(011)": 0.433, "(111)": 0.42}}}, "at_0_K": {"Hall_coefficient_1e-10_m3_C": {"r²SCAN": {"equal_mean_free_paths": {"field along a": 8.74, "field along b": -5.61, "field along c": 6.26, "mean": 3.13}, "equal_relaxation_times": {"field along a": 13.6, "field along b": -5.17, "field along c": 6.91, "mean": 5.11}}}, "largest_change_of_a_component_with_finer_meshes_and_sheets_in_r²SCAN": {"equal_mean_free_paths": {"1e-10_m3_C": 0.015, "percent_of_the_largest_component": 0.2}, "equal_relaxation_times": {"1e-10_m3_C": 0.016, "percent_of_the_largest_component": 0.1}}}, "copper_calculated_likewise": {"Hall_coefficient_at_295_K_1e-10_m3_C": {"with_the_phonons'_scattering": {"r²SCAN": -0.399, "PBEsol": -0.389, "RPBE": -0.477}, "equal_mean_free_paths": {"r²SCAN": -0.357, "PBEsol": -0.358, "LAK": -0.35, "HSE06": -0.375}, "equal_relaxation_times": {"r²SCAN": -0.452, "PBEsol": -0.453, "LAK": -0.444, "HSE06": -0.472}}, "transverse_magnetoresistance_at_100_T_nm_percent": {"r²SCAN": 0.027, "PBEsol": 0.027, "LAK": 0.027, "HSE06": 0.028}}, "structure_in_r²SCAN": {"conventional_cell": {"lengths_A": [3.1774, 4.5403, 7.0776], "angles_deg": [90.0, 90.0, 90.0]}, "primitive_vectors_A": [[-1.5887, 2.2702, 3.5388], [1.5887, -2.2702, 3.5388], [1.5887, 2.2702, -3.5388]], "fractional_sites": [["Mo", 0.3004, 0.3004, 0.0], ["Mo", 0.6996, 0.6996, 0.0], ["Ni", 0.0, 0.5, 0.5], ["B", 0.297, 0.0, 0.297], ["B", 0.703, 0.0, 0.703]]}, "notes_on_the_results": {"doubts": ["In HSE06 the program warned of a possible lower state, with a gap or unpaired spins, though true metals can get that warning too. None was searched for.", "In r²SCAN its bands' parts of the mean Hall coefficient for equal paths nearly cancel, so unequal scattering could change even its sign."]}, "run_times": ["r²SCAN relaxation of the crystal, with a search for lower electronic states, in our DFT code (5 atoms): 581 s on 32 vCPUs (Intel Xeon).", "r²SCAN Fermi sheets at 295 K, with their orbits in a magnetic field, in our DFT code, in which at least one calculation stopped for want of memory: 199 s on 16 vCPUs (Intel Xeon).", "r²SCAN Fermi sheets at 295 K, with their orbits in a magnetic field, in our DFT code (5 atoms): 39 s on 16 vCPUs (AMD EPYC).", "r²SCAN Fermi sheets at 0 K, with their orbits in a magnetic field, in our DFT code, 2 runs (5 atoms): 31 to 168 s each on 16 vCPUs (AMD EPYC, AMD EPYC 9755).", "PBEsol Fermi sheets at 295 K, with their orbits in a magnetic field, in our DFT code, in which at least one calculation stopped for want of memory: 71 s on 16 vCPUs (AMD EPYC).", "PBEsol Fermi sheets at 295 K, with their orbits in a magnetic field, in our DFT code (5 atoms): 32 s on 16 vCPUs (AMD EPYC).", "LAK Fermi sheets at 295 K, with their orbits in a magnetic field, in our DFT code, in which at least one calculation stopped for want of memory: 105 s on 16 vCPUs (AMD EPYC).", "LAK Fermi sheets at 295 K, with their orbits in a magnetic field, in our DFT code (5 atoms): 74 s on 16 vCPUs (AMD EPYC 9755).", "HSE06 Fermi sheets at 295 K, with their orbits in a magnetic field, in our DFT code (5 atoms): 201 s on 16 vCPUs (AMD EPYC 9R45).", "r²SCAN with spin–orbit coupling Fermi sheets at 295 K, with their orbits in a magnetic field, in our DFT code, in which at least one calculation stopped for want of memory: 176 s on 16 vCPUs (Intel Xeon).", "r²SCAN with spin–orbit coupling Fermi sheets at 295 K, with their orbits in a magnetic field, in our DFT code (5 atoms): 63 s on 16 vCPUs (AMD EPYC).", "r²SCAN phonons and their Hall coefficient, in our DFT code (5 atoms): 4,084 s on 32 vCPUs (Intel Xeon).", "r²SCAN Fermi sheets at 295 K, for the sum over their triangles, in our DFT code (5 atoms): 232 s on 16 vCPUs (AMD EPYC).", "PBEsol Fermi sheets at 295 K, for the sum over their triangles, in our DFT code (5 atoms): 149 s on 16 vCPUs (AMD EPYC).", "LAK Fermi sheets at 295 K, for the sum over their triangles, in our DFT code (5 atoms): 409 s on 16 vCPUs (Intel Xeon).", "r²SCAN with spin–orbit coupling Fermi sheets at 295 K, for the sum over their triangles, in our DFT code (5 atoms): 396 s on 16 vCPUs (AMD EPYC)."]}